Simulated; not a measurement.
{"formula": "Y10RhAl3", "space_group": "P6_3/mmc", "property": "electric field gradients and quadrupole couplings", "method": {"name": "r²SCAN", "program": "dft", "known_error": "In our tests on 74 crystals, 83 quadrupole couplings of various elements lay typically 10% from the measured ones, and within 25% four times in five, though small ones can be far off."}, "notes": ["The gradients are for atoms at rest. Vzz is the tensor's principal value of largest size. A coupling is the size of eQVzz/h, for the isotope's tabulated quadrupole moment Q (Stone, IAEA, INDC(NDS)-0833, 2021). A site's number counts its element's sites in the structure's order."], "caution": "Some of these results are doubtful; see the notes after them.", "structure": {"cell": {"a": 9.647, "c": 9.589}, "sites": [["Y", "2a", 0, 0, 0], ["Y", "6h", 0.542, 0.084, 0.25], ["Y", "12k", 0.2072, 0.4144, 0.0599], ["Rh", "2c", "1/3", "2/3", 0.25], ["Al", "6h", 0.8867, 0.7734, 0.25]], "relaxed_in": "r²SCAN", "starting_structure": "a calculated one from the Materials Cloud three-dimensional crystals database, as copied in the data set Massive Atomic Diversity"}, "values": {"sites": {"Y1": {"Vzz_1e21_V_per_m2": -3.7, "asymmetry": 0.0}, "Y2": {"Vzz_1e21_V_per_m2": 1.58, "asymmetry": 0.18}, "Y3": {"Vzz_1e21_V_per_m2": -5.89, "asymmetry": 0.19}, "Rh": {"Vzz_1e21_V_per_m2": 15.5, "asymmetry": 0.0}, "Al": {"Vzz_1e21_V_per_m2": -1.42, "asymmetry": 0.64, "Vzz_axis": "along c", "isotope": "27Al", "quadrupole_coupling_size_MHz": 5.04, "highest_NQR_line_MHz": 1.41}}}, "ground_state": {"method": "r²SCAN", "program": "dft", "energy_above_hull_meV_per_atom": 2, "magnetic_order": "none"}, "notes_on_the_results": {"notes": ["By Löwdin's projections, Al's p orbital along the axis of Vzz holds 0.94 electrons, and the two across it 0.81 each on average. These counts move charge from anions to cations, so they compare only between sites with like neighbours, and to about 0.03 electron. In our tests an imbalance of under 0.2 electron followed the gradient poorly.", "At Y1, Y2, Y3 and Rh, a coarser mesh of k-points may change the gradient by up to a quarter, or by 0.04 × 10²¹ V/m² where it is small."]}, "run_times": {"this_property": ["r²SCAN single point with electric field gradients, 2 runs (28 atoms): 8 s (5×5×5 k-mesh) and 18 s (162 k-points) on 16 vCPUs (AMD EPYC).", "r²SCAN single point (28 atoms, 150 k-points): 23 s on 16 vCPUs (AMD EPYC).", "Together these used 13 vCPU-minutes."]}}